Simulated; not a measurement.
{"formula": "C14H18N2O4S", "space_group": "P-1", "property": "spin–orbit splittings at the band edges", "method": {"name": "r²SCAN with spin–orbit coupling", "program": "dft", "known_error": "In our tests on 11 semiconductors with no atom heavier than tellurium, r²SCAN's split-off energies were typically 5% under the measured ones (in Carrier and Wei, arXiv:cond-mat/0403409), while its gaps are usually too narrow, and its spin splittings have had only one test against measurement (Sakano et al., arXiv:1205.3005)."}, "notes": ["The bands, and so the gap, were made self-consistent with spin–orbit coupling, with no atom moved.", "The crystal has an inversion, which with time reversal keeps every level twofold, so no band's spins are split.", "Coordinates of k are in the reciprocal axes of the conventional cell.", "The remaining notes are on the crystal's structure and ground state.", "In a crystal of molecules, the gap in r²SCAN+rVV10 was typically 35 to 45% narrower than by G₀W₀ in our tests."], "values": {"r²SCAN_gap_without_the_coupling_eV": 3.15, "r²SCAN_gap_with_the_coupling_eV": 3.15, "valence_top_at": "zone-boundary point k = (0.5, 0.5, 0.5)", "conduction_bottom_at": "zone-boundary point k = (0.5, 0, 0)", "valence_spin_splitting_meV": 0, "valence_spin_splitting_coefficient_α_eV_Å": 0, "conduction_spin_splitting_meV": 0, "conduction_spin_splitting_coefficient_α_eV_Å": 0}, "structure": {"cell": {"a": 5.625, "b": 9.513, "c": 13.41, "alpha": 73.39, "beta": 84.37, "gamma": 81.15}, "sites": [["C", "2i", 0.0073, 0.2737, 0.201], ["C", "2i", 0.0504, 0.8375, 0.7011], ["C", "2i", 0.0876, 0.1587, 0.7798], ["C", "2i", 0.088, 0.7907, 0.0603], ["C", "2i", 0.0946, 0.2218, 0.8608], ["C", "2i", 0.1062, 0.9159, 0.2216], ["C", "2i", 0.2099, 0.3725, 0.4422], ["C", "2i", 0.238, 0.8232, 0.6285], ["C", "2i", 0.2804, 0.8651, 0.0629], ["C", "2i", 0.2907, 0.9279, 0.1438], ["C", "2i", 0.311, 0.3858, 0.0738], ["C", "2i", 0.3465, 0.5498, 0.66], ["C", "2i", 0.4102, 0.5396, 0.3106], ["C", "2i", 0.4452, 0.2772, 0.4761], ["H", "2i", 0.0823, 0.7414, -0.003], ["H", "2i", 0.0799, 0.367, 0.5086], ["H", "2i", 0.1358, 0.3318, 0.3846], ["H", "2i", 0.2285, 0.1672, 0.7179], ["H", "2i", 0.2472, 0.4978, 0.0794], ["H", "2i", 0.2429, 0.2817, 0.8623], ["H", "2i", 0.2239, 0.5382, 0.7286], ["H", "2i", 0.2729, 0.9248, 0.5709], ["H", "2i", 0.2333, 0.3749, 0.0054], ["H", "2i", 0.2727, 0.5106, 0.6017], ["H", "2i", 0.3394, 0.5048, 0.2492], ["H", "2i", 0.369, 0.2158, 0.2161], ["H", "2i", 0.4249, 0.8726, 0.0026], ["H", "2i", 0.4426, 0.9824, 0.1489], ["H", "2i", 0.4285, 0.6572, 0.2817], ["H", "2i", 0.4172, 0.1616, 0.5055], ["H", "2i", 0.5064, 0.3716, 0.0647], ["H", "2i", 0.4825, 0.6889, 0.4626], ["O", "2i", 0.0184, 0.8928, 0.4192], ["O", "2i", 0.1542, 0.6404, 0.8505], ["O", "2i", 0.2429, 0.524, 0.3983], ["O", "2i", 0.3756, 0.0095, 0.3282], ["N", "2i", 0.2412, 0.2769, 0.1678], ["N", "2i", 0.3773, 0.7049, 0.6126], ["S", "2i", 0.1238, 0.9901, 0.3276]], "relaxed_in": "r²SCAN+rVV10", "starting_structure": "a measured one from the Crystallography Open Database"}, "ground_state": {"method": "r²SCAN+rVV10", "program": "dft", "energy_above_hull_meV_per_atom": 224, "magnetic_order": "none"}, "notes_on_the_results": {"notes": ["Without the coupling, neither edge is a threefold level that lies clear of the other bands, so no split-off energy is given."]}, "run_times": {"this_property": ["r²SCAN single point, 2 runs (78 atoms): 9 s (16 k-points) and 29 s (72 k-points) on 16 vCPUs (Intel Xeon).", "r²SCAN single point with band energies, 3 runs (78 atoms, 16 k-points): from 16 s (bands at 44 k-points) to 24 s (bands at 81 k-points) on 16 vCPUs, summing to 58 s.", "r²SCAN+SOC single point with band energies (78 atoms, 16 k-points, with a search for the band edges over many further k-points): 40 s on 16 vCPUs (Intel Xeon).", "Together these used 36 vCPU-minutes."]}}